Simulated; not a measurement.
{"material": "amorphous Si₇₀Sr₂₄Al₆ oxynitride with 68% N", "nominal_atomic_percent": {"Al": 2.62, "N": 38.32, "O": 18.03, "Si": 30.55, "Sr": 10.48}, "how_its_cells_were_made": "The learned potential PET-MAD-S 1.6 cooled 6 melts of about 101 atoms (starting temperature 3800 to 4000 K) at 83 to 89 K/ps, with its pressure corrected to DFT's, to 45% of their starting temperature, and then to 300 K in a few ps. VASP, in r²SCAN+rVV10 without spin, then relaxed each glass's atoms and volume at 0 K. Springs kept the hot anions from pairing. So fast a quench leaves more disorder than a real glass has, and the composition may really crystallise or unmix.", "cells": 6, "density": {"method": "The volume that VASP's r²SCAN+rVV10 gave after the learned potential's quench.", "known_error": "It was 4% from the measured density (root mean square) in 45 oxide glasses and dense films.", "g_per_cm3": 3.32}, "thermal_conductivity": {"method": "Calculated by the harmonic theory of Allen and Feldman, in r²SCAN+rVV10 without spin, by our plane-wave PAW DFT code. That relaxed each cell's atoms again at its volume, to 0.003 eV/Å, and found its force constants by perturbation theory, at 500 eV and Γ. They were interpolated to 4×4×4 wavevectors, with the long-ranged forces of the Born charges. A mode's diffusivity sums its couplings to the others by the heat flux, and we gave that sum's delta function a Gaussian's standard deviation of 1.5 to 1.6 meV, which is four spacings of the lower half of the modes. The modes have Bose–Einstein statistics, and the structure is frozen at every temperature. Anharmonicity, the long free paths of sound waves, any electrons' heat and a film's interfaces are left out.", "known_error": "It usually reads low, and it failed its check on films. For about 55 bulk oxide glasses at room temperature, it gave a median 0.8 of the measured value, and 0.65 to 1.1 for eight in ten. About a quarter of those were measured as diffusivities, which we multiplied by our own heat capacities. For 19 oxide and nitride films the median was 0.8 too, but that range was 0.5 to 1.6, and it predicted the changes between one laboratory's films no better than assuming none. In–Zn and In–Ga–Zn oxides read 0.45 to 0.75, and no oxide of Hf or Zr could be checked. Other temperatures are nearly unchecked, and the cold values can be much lower still, as Si₃N₄'s was at 100 K.", "numerical_tests": "In tests on three to fourteen oxide cells each, other k-points, a higher cutoff or HSE06 moved the value at 300 K by under 2%. Twice the atoms moved Al₂O₃'s by 2%, and SiO₂'s by −1 ± 8%. VASP's force constants, with our own sum, agreed within 3% in two cells.", "at_300_k_w_per_m_k": 0.835, "its_standard_error_over_the_cells": 0.02, "by_cell_at_300_k_w_per_m_k": {"1": 0.883, "2": 0.76, "3": 0.764, "4": 0.835, "5": 0.879, "6": 0.887}, "thermal_diffusivity_at_300_k_mm2_per_s": 0.434, "by_temperature_w_per_m_k": {"100 K": 0.355, "150 K": 0.53, "200 K": 0.661, "250 K": 0.76, "300 K": 0.835, "400 K": 0.936, "500 K": 0.998, "600 K": 1.04}}, "minimum_thermal_conductivity": {"method": "Cahill and Pohl's formula, for comparison, with the speeds of sound from Voigt's averages of VASP's r²SCAN+rVV10 elastic constants. For those a learned potential proposed how the ions follow a strain.", "known_error": "For about 75 oxides and nitrides, the value at 300 K was a median 1.0 times the measured one, and 0.7 to 1.6 for eight in ten. Such cells' Young's moduli average about a fifth under the measured ones, so the speeds are probably a tenth low.", "longitudinal_and_transverse_speeds_km_per_s": [6.87, 3.98], "at_300_k_w_per_m_k": 1.2, "at_high_temperature_w_per_m_k": 1.5}, "thermodynamics": {"method": "Our harmonic sums over the same r²SCAN+rVV10 modes of our DFT code, at constant volume.", "known_error": "They weren't checked against measurements. They leave out anharmonicity, expansion, the glass transition and the configurational entropy.", "heat_capacity_j_per_g_k": {"100 K": 0.202, "150 K": 0.319, "200 K": 0.421, "250 K": 0.508, "300 K": 0.579, "400 K": 0.685, "500 K": 0.754, "600 K": 0.799}, "vibrational_entropy_at_300_k_j_per_k_and_mole_of_atoms": 14.5, "zero_point_energy_mev_per_atom": 96.6}, "vibrations": {"method": "Our sums over the same harmonic r²SCAN+rVV10 modes and Allen–Feldman diffusivities of our DFT code, with the cells pooled. A participation ratio is 1 where all atoms share a mode's energy equally.", "known_error": "They weren't checked against measurements. In four cells of various glasses, VASP's wavenumbers agreed within about 5 cm⁻¹ (root mean square). So small a cell describes the lowest band poorly, and overstates a localised mode's participation ratio.", "columns": ["per cent of the modes", "their mean diffusivity in mm²/s", "per cent of the conductivity at 300 K", "their mean participation ratio at Γ", "per cent of the infrared intensity at Γ, by the Born charges of every cell"], "by_wavenumber_per_cm": {"0 to 100": [6.1, 0.594, 13.4, 0.09, 0.6], "100 to 200": [12.1, 0.513, 22.1, 0.27, 2.3], "200 to 300": [11.7, 0.532, 20.6, 0.45, 1.7], "300 to 400": [12.8, 0.479, 18.1, 0.45, 3.5], "400 to 500": [11.5, 0.394, 11.6, 0.43, 6.7], "500 to 600": [7.6, 0.32, 5.3, 0.37, 6.4], "600 to 700": [7.7, 0.241, 3.3, 0.3, 7.8], "700 to 800": [7.6, 0.186, 2.0, 0.26, 14.8], "800 to 900": [7.2, 0.194, 1.5, 0.21, 19.0], "900 to 1000": [6.4, 0.211, 1.1, 0.16, 18.6], "1000 to 1100": [5.8, 0.224, 0.8, 0.14, 12.2], "1100 to 1200": [3.0, 0.182, 0.3, 0.08, 5.5], "1200 to 1300": [0.4, 0.025, 0.0, 0.02, 0.6], "1300 to 1400": [0.1, 0.024, 0.0, 0.02, 0.2]}}, "dielectric_response": {"method": "Perturbation theory in r²SCAN+rVV10 by our DFT code, on a shifted 2×2×2 mesh, with the ions' part from the harmonic modes at Γ. One soft mode can dominate that part in a cell, so these are medians over every cell.", "known_error": "These weren't themselves checked against measurements. In 356 oxide cells both constants were a median 2% above those of a method in VASP, whose static constant erred by about 25% against measured oxides. That one was 1.6 to 1.8 times too high for five of nine films with much La or Zr, and only 0.4 to 0.6 of the four highest measured constants, those of Nb₂O₅, SrTa₂O₆, LaLuO₃ and a bismuth borate.", "electronic_dielectric_constant": 3.49, "static_dielectric_constant": 9.37, "mean_born_charges_e": {"Al": 2.58, "N": -2.35, "O": -2.01, "Si": 3.04, "Sr": 2.48}}, "run_times": ["r²SCAN+rVV10 relaxation, perturbation theory with a field and Allen–Feldman sums in our DFT code, 6 runs (98 to 103 atoms): 386 to 516 s each on 16 vCPUs (AMD EPYC)."]}